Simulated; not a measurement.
{"material": "P6/mmm ScB₂(11-20) on Fm-3m YP(100)", "family": "joints between two conductors", "design": {"substrate": "YP", "film": "ScB2", "fit": 1}, "method": "One abrupt interface between two stoichiometric slabs in vacuum, at 0 K, with the film strained to the substrate. Indices are on the axes of each space group's standard setting. Each crystal was relaxed beforehand in r²SCAN+rVV10 in VASP. The learned potential PET-MAD ranked its faces and endings, and with D3 chose the arrangement, and but for magnetic metals and some other magnets set the film's thinning and inner displacements and each slab's far face, which DFT holds as they are. r²SCAN+rVV10 in our DFT code (PAW, 480 eV, dipole correction) relaxed up to 6 Å on each side of the interface, and the same atoms of each slab alone, for up to three pairs of endings. The values are those of the pair with the highest work of separation less the cost of its two cuts, which is the potential's less what the bare slabs gain in DFT.", "check_against_measurements": {"summary": "The works were compared with published values for 30 pairs. The 6 pairs of solid elements, whose values rest on estimated surface energies, were 0.27 J/m² off (root mean square), but the 24 of a metal on a carbide, nitride or boride, mostly measured as liquid drops and then raised by 28% (the median by which the solid metals' calculated surface energies exceed their liquids' measured surface tensions), were 1.3 J/m² too high on average, and their differences hardly beat predicting none (1.15 against 1.26 J/m²). The work functions of 41 faces, nearly all of elements, were 0.31 eV off, and 0.11 eV too low on average. Works between other compounds, and the distance, are unchecked. About a fifth of the library was added after this comparison: most of its magnets, ordered alloys and semimetals, every crystal of over 24 atoms, and those with Pr, Nd or a noble gas.", "properties": {"work of separation": {"bar": "missed, with an error in a change of 1.18 J/m², against a bar of 0.45 and 1.44 for predicting no change", "least_change_taken_as_resolved": "1.45 J/m²"}, "contact potential": {"bar": "missed, with an error in a change of 0.41 eV, against a bar of 0.30 and 0.82 for predicting no change", "least_change_taken_as_resolved": "0.45 eV"}}}, "warnings": ["Nothing tests how far the two crystals would react in time, or whether this interface could be grown. Other faces, endings or oxygen contents can give very different values."], "caution": "Some of these results are doubtful; see the notes after them.", "substrate": {"formula": "YP", "space_group": "Fm-3m", "lattice_lengths_A": [5.67, 5.67, 5.67], "face": "(100)", "cells_in_the_ending": 1, "outer_planes_before_relaxing": "YP, YP at 2.8 Å", "on_the_relaxed_bare_face": "each element's outermost atom lies at a depth of 0.0 Å for P and 0.1 Å for Y", "bare_work_function_eV": 4.01}, "film": {"formula": "ScB2", "space_group": "P6/mmm", "lattice_lengths_A": [3.143, 3.143, 3.53], "face": "(11-20)", "cells_in_the_ending": 1, "outer_planes_before_relaxing": "ScB₂, ScB₂ at 1.6 Å", "on_the_relaxed_bare_face": "each element's outermost atom lies at a depth of 0.0 Å for Sc and 0.3 Å for B", "note": "The lattice lengths are the unstrained crystal's, and the bare levels the strained film's.", "bare_work_function_eV": 3.77}, "fit": "5 cells of ScB₂(11-20) on 6 of YP(100), with [1-10-2] along [01-3], in 96.4 Å² and 180 atoms; the film is strained by +1.6% and −1.2% in the plane and +0.0% along its normal", "values": {"work_of_separation_J_per_m2": 1.67, "shortest_distance_across_A": 2.01, "contact_potential_eV": -0.24}, "standard_errors": {}, "definitions": {"work_of_separation_J_per_m2": "The energy to part the interface into two relaxed slabs, with the film still strained.", "shortest_distance_across_A": "The shortest distance between an atom of the substrate and one of the film.", "contact_potential_eV": "The film's work function less the substrate's, on the bare faces that join."}, "search": ["the learned potential PET-MAD, with D3's dispersion, relaxed 32 placings, and has a work of separation of 1.81 J/m² for this one", "YP ends, before relaxing and in one cell of its face, in YP, YP at 2.8 Å", "ScB₂ ends, before relaxing and in one cell of its face, in ScB₂, ScB₂ at 1.6 Å"], "other_endings": [], "bonding": "shortest distance across 2.01 Å (B–P, the film's atom first); contacts within 1.17 times their covalent radii and 0.7 Å of both atoms' shortest: B–P 2.1 per nm² at 2.01 Å, Sc–P 5.2 per nm² at 2.54–2.84 Å, B–Y 8.3 per nm² at 2.71–2.93 Å, Sc–Y 4.1 per nm² at 3.00–3.05 Å", "structure": {"cell_A": [[4.009, 8.018, 0.0], [-8.018, 8.018, 0.0], [0.0, 0.0, 38.4]], "symbols": "Y P Y P Y P Y P Y P Y P Y P Y P Y P Y P Y P Y P Y P Y P Y P Y P Y P Y P Y P Y P Y P Y P Y P Y P Y P Y P Y P Y P Y P Y P Sc B B Sc B B Sc B B Sc B B Sc B B Sc B B Sc B B Sc B B Sc B B Sc B B Sc B B Sc B B Sc B B Sc B B Sc B B Sc B B Sc B B Sc B B Sc B B Sc B B Sc B B Sc B B Sc B B Sc B B Sc B B Sc B B Sc B B Sc B B Sc B B Sc B B Sc B B Sc B B Sc B B Sc B B Sc B B Sc B B Sc B B Sc B B Sc B B Sc B B", "substrate_atoms": 60, "positions_from_the_learned_potential_A": [[-4.01, 4.01, 6.91], [-2.0, 6.02, 6.79], [-2.0, 6.02, 9.64], [-0.0, 12.03, 9.67], [-4.01, 4.01, 12.48], [-2.0, 6.01, 12.48], [-2.0, 6.01, 15.37], [-3.99, 3.99, 15.3], [0.14, 11.74, 18.01], [-2.0, 6.01, 18.3], [-4.01, 8.02, 6.91], [-2.0, 10.03, 6.79], [-2.0, 10.02, 9.64], [-4.01, 8.02, 9.67], [-4.01, 8.02, 12.48], [-2.0, 10.02, 12.48], [-2.08, 10.04, 15.3], [-4.03, 7.99, 15.38], [-3.96, 8.08, 18.45], [-2.2, 10.2, 18.05], [-4.01, 12.03, 6.91], [-6.01, 6.02, 6.79], [-6.01, 6.02, 9.64], [-4.01, 12.03, 9.67], [-4.01, 12.03, 12.48], [-6.01, 6.01, 12.48], [-5.96, 5.98, 15.29], [-4.05, 12.09, 15.29], [-4.29, 12.13, 18.04], [-1.82, 13.69, 18.66], [-0.0, 0.0, 6.91], [-6.01, 10.03, 6.79], [-6.01, 10.02, 9.64], [4.01, 8.02, 9.67], [0.0, 0.0, 12.48], [-6.01, 10.02, 12.48], [-6.01, 10.02, 15.27], [-3.96, 15.97, 15.29], [-7.73, 7.9, 18.05], [-6.01, 10.02, 18.0], [-0.0, 4.01, 6.91], [2.0, 6.02, 6.79], [2.0, 6.02, 9.64], [-0.0, 4.01, 9.67], [-0.0, 4.01, 12.48], [2.0, 6.01, 12.48], [1.96, 6.04, 15.28], [0.02, 4.04, 15.38], [-0.04, 3.94, 18.45], [1.82, 6.35, 18.66], [-0.0, 8.02, 6.91], [-2.0, 2.01, 6.79], [-2.0, 2.01, 9.64], [-0.0, 8.02, 9.67], [-0.0, 8.02, 12.48], [-2.0, 2.0, 12.48], [-1.92, 1.98, 15.3], [-0.02, 8.03, 15.29], [-0.12, 8.29, 18.01], [-1.8, 1.82, 18.05], [-2.41, 2.81, 31.61], [0.84, 8.34, 31.38], [-0.85, 11.71, 31.38], [2.8, 8.42, 29.94], [-0.39, 10.8, 30.0], [0.38, 9.24, 30.0], [-2.41, 2.81, 28.43], [0.8, 8.42, 28.41], [-0.81, 11.62, 28.41], [2.8, 8.42, 26.86], [-0.4, 10.82, 26.86], [0.4, 9.22, 26.86], [-2.41, 2.81, 25.31], [0.8, 8.41, 25.3], [-0.81, 11.63, 25.3], [2.79, 8.41, 23.73], [-0.4, 10.83, 23.76], [0.39, 9.21, 23.76], [-2.42, 2.81, 22.24], [0.79, 8.38, 22.15], [-0.8, 11.66, 22.15], [2.65, 8.53, 20.51], [-0.28, 10.8, 20.74], [0.27, 9.24, 20.74], [-4.82, 7.62, 31.61], [-1.57, 13.15, 31.38], [-7.26, 8.5, 31.38], [-3.61, 5.21, 29.94], [-6.81, 7.59, 30.0], [-6.03, 6.03, 30.0], [-4.82, 7.62, 28.43], [-1.61, 13.23, 28.41], [-7.22, 8.42, 28.41], [-3.61, 5.21, 26.86], [-6.82, 7.62, 26.86], [-2.01, 14.03, 26.86], [-4.82, 7.62, 25.31], [-1.61, 13.23, 25.29], [-7.23, 8.42, 25.31], [-3.62, 5.22, 23.74], [-6.84, 7.62, 23.76], [-2.02, 14.04, 23.72], [-4.87, 7.63, 22.21], [-1.61, 13.25, 22.1], [-7.26, 8.45, 22.2], [-3.58, 5.3, 20.58], [-6.92, 7.68, 20.75], [-6.09, 6.2, 20.59], [0.8, 4.41, 31.61], [0.03, 1.92, 31.38], [-1.65, 5.29, 31.38], [-6.02, 10.02, 29.94], [-1.2, 4.39, 30.0], [-0.42, 2.83, 30.0], [0.8, 4.41, 28.43], [-0.0, 2.0, 28.41], [-1.61, 5.21, 28.41], [-6.02, 10.02, 26.86], [-1.21, 4.41, 26.86], [-0.41, 2.8, 26.86], [0.8, 4.41, 25.31], [-0.01, 2.0, 25.31], [-1.61, 5.21, 25.32], [-6.02, 10.02, 23.75], [-1.2, 4.41, 23.78], [-0.41, 2.81, 23.78], [0.85, 4.4, 22.21], [-0.02, 1.99, 22.21], [-1.62, 5.22, 22.21], [-6.02, 10.02, 20.55], [-1.14, 4.33, 20.87], [-0.4, 2.89, 20.85], [-1.61, 9.22, 31.61], [-2.37, 6.73, 31.38], [-4.05, 10.1, 31.38], [-0.41, 6.82, 29.94], [-3.6, 9.2, 30.0], [-2.82, 7.64, 30.0], [-1.61, 9.22, 28.43], [-2.41, 6.81, 28.41], [-4.01, 10.02, 28.41], [-0.41, 6.81, 26.86], [-3.61, 9.22, 26.86], [-2.81, 7.62, 26.86], [-1.61, 9.22, 25.31], [-2.41, 6.81, 25.31], [-4.01, 10.02, 25.31], [-0.4, 6.81, 23.74], [-3.61, 9.22, 23.78], [-2.81, 7.61, 23.78], [-1.6, 9.22, 22.24], [-2.4, 6.81, 22.21], [-4.0, 10.04, 22.22], [-0.44, 6.73, 20.58], [-3.62, 9.13, 20.85], [-2.88, 7.69, 20.87], [-4.01, 14.03, 31.61], [-4.78, 11.54, 31.38], [1.56, 6.9, 31.38], [-2.81, 11.63, 29.94], [2.01, 5.99, 30.0], [-5.23, 12.45, 30.0], [-4.02, 14.03, 28.43], [-4.82, 11.63, 28.41], [1.6, 6.81, 28.41], [-2.81, 11.62, 26.86], [2.0, 6.01, 26.86], [-5.22, 12.43, 26.86], [-4.02, 14.03, 25.3], [-4.81, 11.63, 25.31], [1.6, 6.81, 25.29], [-2.8, 11.63, 23.73], [2.01, 6.01, 23.72], [-5.19, 12.42, 23.76], [-4.02, 14.03, 22.15], [-4.78, 11.59, 22.2], [1.6, 6.79, 22.11], [-2.66, 11.51, 20.51], [2.07, 5.82, 20.59], [-5.11, 12.37, 20.75]], "relaxed_positions_A": [[-4.01, 4.01, 6.91], [-2.0, 6.02, 6.79], [-2.0, 6.02, 9.64], [-0.0, 12.03, 9.67], [-4.01, 4.01, 12.48], [-2.0, 6.01, 12.48], [-2.0, 6.01, 15.34], [-3.99, 4.0, 15.31], [0.11, 11.74, 18.01], [-2.01, 6.01, 18.41], [-4.01, 8.02, 6.91], [-2.0, 10.03, 6.79], [-2.0, 10.02, 9.64], [-4.01, 8.02, 9.67], [-4.01, 8.02, 12.48], [-2.0, 10.02, 12.48], [-2.07, 10.04, 15.29], [-4.02, 7.98, 15.39], [-3.96, 8.09, 18.34], [-2.18, 10.19, 18.05], [-4.01, 12.03, 6.91], [-6.01, 6.02, 6.79], [-6.01, 6.02, 9.64], [-4.01, 12.03, 9.67], [-4.01, 12.03, 12.48], [-6.01, 6.01, 12.48], [-5.97, 5.99, 15.26], [-4.05, 12.09, 15.3], [-4.27, 12.12, 18.03], [-1.84, 13.67, 18.7], [-0.0, 0.0, 6.91], [-6.01, 10.03, 6.79], [-6.01, 10.02, 9.64], [4.01, 8.02, 9.67], [0.0, 0.0, 12.48], [-6.01, 10.02, 12.48], [-6.01, 10.02, 15.27], [-3.96, 15.97, 15.3], [-7.76, 7.93, 18.03], [-6.01, 10.02, 17.99], [-0.0, 4.01, 6.91], [2.0, 6.02, 6.79], [2.0, 6.02, 9.64], [-0.0, 4.01, 9.67], [0.0, 4.01, 12.48], [2.0, 6.01, 12.48], [1.96, 6.04, 15.26], [0.01, 4.04, 15.39], [-0.05, 3.94, 18.34], [1.83, 6.37, 18.7], [-0.0, 8.02, 6.91], [-2.0, 2.01, 6.79], [-2.0, 2.01, 9.64], [-0.0, 8.02, 9.67], [0.0, 8.02, 12.48], [-2.0, 2.0, 12.48], [-1.93, 1.99, 15.29], [-0.02, 8.03, 15.31], [-0.11, 8.31, 18.01], [-1.83, 1.83, 18.05], [-2.41, 2.81, 31.64], [0.84, 8.34, 31.41], [-0.85, 11.71, 31.41], [2.8, 8.42, 29.98], [-0.39, 10.8, 30.03], [0.38, 9.24, 30.03], [-2.41, 2.81, 28.47], [0.8, 8.42, 28.45], [-0.81, 11.63, 28.45], [2.8, 8.42, 26.9], [-0.4, 10.83, 26.9], [0.4, 9.22, 26.9], [-2.41, 2.81, 25.32], [0.8, 8.41, 25.33], [-0.81, 11.63, 25.33], [2.79, 8.42, 23.74], [-0.41, 10.83, 23.78], [0.4, 9.21, 23.78], [-2.41, 2.81, 22.24], [0.8, 8.39, 22.17], [-0.81, 11.66, 22.17], [2.67, 8.51, 20.51], [-0.3, 10.8, 20.75], [0.29, 9.25, 20.75], [-4.82, 7.62, 31.64], [-1.57, 13.15, 31.41], [-7.26, 8.5, 31.41], [-3.61, 5.21, 29.98], [-6.81, 7.6, 30.03], [-6.03, 6.04, 30.03], [-4.82, 7.62, 28.47], [-1.61, 13.23, 28.45], [-7.22, 8.42, 28.45], [-3.61, 5.21, 26.9], [-6.82, 7.62, 26.9], [-2.01, 14.03, 26.9], [-4.82, 7.62, 25.32], [-1.61, 13.23, 25.32], [-7.23, 8.42, 25.34], [-3.63, 5.22, 23.75], [-6.84, 7.63, 23.78], [-2.02, 14.04, 23.74], [-4.87, 7.63, 22.22], [-1.61, 13.26, 22.12], [-7.26, 8.45, 22.22], [-3.61, 5.29, 20.6], [-6.93, 7.67, 20.75], [-6.08, 6.19, 20.62], [0.8, 4.41, 31.64], [0.04, 1.92, 31.41], [-1.65, 5.3, 31.41], [-6.02, 10.02, 29.98], [-1.2, 4.39, 30.03], [-0.42, 2.83, 30.03], [0.8, 4.41, 28.47], [-0.0, 2.01, 28.45], [-1.61, 5.21, 28.45], [-6.02, 10.02, 26.9], [-1.21, 4.41, 26.9], [-0.41, 2.81, 26.9], [0.8, 4.41, 25.32], [-0.01, 2.0, 25.34], [-1.61, 5.22, 25.34], [-6.02, 10.02, 23.76], [-1.21, 4.41, 23.8], [-0.41, 2.81, 23.79], [0.85, 4.4, 22.22], [-0.03, 2.0, 22.22], [-1.62, 5.23, 22.22], [-6.02, 10.02, 20.53], [-1.15, 4.33, 20.87], [-0.42, 2.9, 20.82], [-1.61, 9.22, 31.64], [-2.37, 6.74, 31.41], [-4.05, 10.11, 31.41], [-0.41, 6.82, 29.98], [-3.6, 9.2, 30.03], [-2.82, 7.64, 30.03], [-1.61, 9.22, 28.47], [-2.41, 6.82, 28.45], [-4.01, 10.02, 28.45], [-0.41, 6.82, 26.9], [-3.61, 9.22, 26.9], [-2.81, 7.62, 26.9], [-1.61, 9.22, 25.32], [-2.41, 6.81, 25.34], [-4.01, 10.03, 25.34], [-0.39, 6.81, 23.75], [-3.61, 9.22, 23.79], [-2.81, 7.62, 23.8], [-1.6, 9.22, 22.24], [-2.4, 6.8, 22.22], [-3.99, 10.03, 22.22], [-0.41, 6.74, 20.6], [-3.6, 9.13, 20.82], [-2.87, 7.7, 20.87], [-4.01, 14.03, 31.64], [-4.78, 11.55, 31.41], [1.56, 6.9, 31.41], [-2.81, 11.63, 29.98], [2.01, 5.99, 30.03], [-5.23, 12.45, 30.03], [-4.01, 14.03, 28.47], [-4.82, 11.63, 28.45], [1.6, 6.81, 28.45], [-2.81, 11.63, 26.9], [2.0, 6.01, 26.9], [-5.22, 12.43, 26.9], [-4.01, 14.03, 25.31], [-4.81, 11.62, 25.34], [1.6, 6.82, 25.32], [-2.8, 11.63, 23.74], [2.01, 6.01, 23.74], [-5.2, 12.42, 23.78], [-4.01, 14.03, 22.17], [-4.78, 11.6, 22.22], [1.6, 6.79, 22.12], [-2.68, 11.53, 20.51], [2.07, 5.84, 20.62], [-5.11, 12.37, 20.75]], "largest_force_eV_per_A": 0.026}, "notes_on_the_results": {"warnings": ["YP has few states at its Fermi level, which its faces, strain or doping can therefore move, and it's calculated without spin–orbit coupling."]}, "run_times": ["structure search with the learned potential PET-MAD and D3 (180 atoms): 194 s on 16 vCPUs (Intel Xeon).", "r²SCAN+rVV10 relaxation of a slab in our DFT code, 3 runs (60 to 180 atoms): 28 to 423 s each on 16 vCPUs (Intel Xeon).", "r²SCAN+rVV10 single point of a slab in our DFT code (180 atoms): 399 s on 60 vCPUs (Intel Xeon).", "r²SCAN+rVV10 single point of a slab in our DFT code, 2 runs (60 to 120 atoms): 104 to 236 s each on 16 vCPUs (AMD EPYC)."]}